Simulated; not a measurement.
{"formula": "GaS", "space_group": "P6_3/mmc", "property": "an insulator's quasiparticle gap, as photoemission measures it", "method": {"name": "G₀W₀, starting from the crystal as relaxed in r²SCAN+rVV10", "program": "dft", "settings": {"start": "PBE"}, "as_run": ["G₀W₀ from PBE, by the DFT code, on the structure that r²SCAN+rVV10 relaxed in the DFT code, with the screening's full dependence on frequency and without spin–orbit coupling or phonons."], "by_quantity": ["band gap, least direct gap: G₀W₀ from PBE"], "in_general": "One step of many-body perturbation theory corrects a starting functional's band edges for screened exchange and correlation. Excitons, phonons and spin–orbit coupling, which usually lower absorption edges, are left out. Started from r²SCAN it averaged 0.1 eV above 24 simple solids' measured gaps, and started from HSE06 0.3, scattering by 0.2. From r²SCAN, shallow filled d levels left gaps too narrow, by 1.4 eV in CuCl and 0.5 in ZnO, probably partly because our basis is incomplete. The DFT code calculates the quasiparticle levels. Our own scripts extrapolate them in plane waves and k-points, interpolate the corrections onto the crystal's denser bands, and for heavy atoms may estimate spin–orbit coupling from its effect in r²SCAN.", "caveats": ["One step of GW depends on its start. From PBE it usually leaves gaps too narrow, most with shallow filled d levels, or where it more than doubles PBE's gap."]}, "notes": ["G₀W₀ from PBE, by the DFT code, on the structure that r²SCAN+rVV10 relaxed in the DFT code, with the screening's full dependence on frequency and without spin–orbit coupling or phonons."], "values": {"band_gap_by_G₀W₀_from_PBE_in_eV": 2.59, "least_direct_gap_by_G₀W₀_from_PBE_in_eV": 2.86, "excess_of_the_least_direct_gap_over_the_band_gap_by_G₀W₀_from_PBE_in_eV": 0.28}, "structure": {"cell": {"a": 3.579, "c": 15.565}, "sites": [["Ga", "4f", "1/3", "2/3", 0.1717], ["S", "4f", "1/3", "2/3", 0.6029]], "relaxed_in": "r²SCAN+rVV10", "starting_structure": "a measured one from the Crystallography Open Database"}, "notes_on_the_results": {"notes": ["Band gap by G₀W₀: 2.59 eV, indirect, from Γ to M. The least direct gap is 2.86 eV, at Γ.", "In PBE, G₀W₀'s two edge states lie 1.62 eV apart. With bare exact exchange in place of PBE's exchange and correlation they would lie 7.4 eV apart, so screening takes back 4.8 eV. The quasiparticles' weights Z are 0.77 at the top and 0.79 at the bottom.", "Convergence: 50 k-points, with the screening and the empty bands cut off at 100 eV, give an unconverged 2.38 eV. Extrapolating the mesh, from 16 and 50 points, changes that by +0.01 eV. Extrapolating the basis, by runs with harder PAW files and cutoffs of up to 260 eV on a coarser mesh, and by a remainder that is fitted to higher cutoffs in small cells, changes it by +0.19 eV. The numerical error is about ±0.07 eV, mostly from the basis.", "Spin–orbit coupling changes r²SCAN's gap by under 0.02 eV."], "on_the_method": {"caveats": ["The numerical error is about ±0.07 eV, mostly from the basis."], "uncertainty_of_the_calculation": {"band gap": "0.07 eV"}}}, "run_times": {"this_calculation": ["G₀W₀@PBE quasiparticle energies with their ground state, 5 runs (8 atoms): from 23 s (16 k-points, 430 bands, 100 eV screening cutoff) to 2.6 min (12 k-points, 885 bands, 165 eV screening cutoff) on 4 vCPUs (AMD EPYC), summing to 6.2 min.", "G₀W₀@PBE quasiparticle energies with their ground state (8 atoms, 12 k-points, 1,698 bands, 260 eV screening cutoff): 7.3 min on 16 vCPUs (Intel Xeon).", "r²SCAN+rVV10 single point with band energies (8 atoms, 98 k-points, bands at 10 k-points): 5 s on 4 vCPUs (Intel Xeon).", "r²SCAN single point, 2 runs (8 atoms): 4 s (98 k-points) and 5 s (363 k-points) on 4 vCPUs (Intel Xeon).", "r²SCAN single point with band energies, 3 runs (8 atoms, 98 k-points): from 3 s (bands at 1 k-point) to 6 s (bands at 53 k-points) on 4 vCPUs (Intel Xeon), summing to 13 s.", "r²SCAN+SOC single point with band energies (8 atoms, 98 k-points, with a search for the band edges over many further k-points): 68 s on 16 vCPUs (Intel Xeon).", "Together these used 2.7 vCPU-hours."]}}